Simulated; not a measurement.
{"formula": "InSb", "space_group": "F-43m", "property": "relaxed structure and ground state", "method": {"name": "rVV10", "program": "VASP 6.6.1", "in_general": "The crystal is relaxed with density functional theory in VASP, a plane-wave PAW code, using rVV10, a nonlocal van der Waals functional, with spin. DFT starts from a learned potential's guess (PET-MAD or PET-OMat) where that lies near the starting structure, and from the starting structure too where the guess goes far. A few collinear magnetic orders are tried wherever a moment survives, and the relaxation keeps the starting symmetry unless such an order lowers it. All this is at 0 K, for perfectly ordered crystals, without zero-point energy, spin–orbit coupling or a Hubbard U. VASP gives the energies, forces and stresses, and our own optimiser moves the atoms and the cell, with the stress corrected for the finite cutoff."}, "values": {"volume_Å3_per_atom": 36.91, "density_g_per_cm3": 5.32, "formation_energy_eV_per_atom": -0.079, "band_gap_eV": 0.0, "magnetic_order": "none"}, "structure": {"cell": {"a": 6.659}, "sites": [["In", "4a", 0, 0, 0], ["Sb", "4c", 0.25, 0.25, 0.25]], "relaxed_in": "rVV10", "starting_structure": "a measured one from the Crystallography Open Database", "before_relaxation": {"space_group": "F-43m", "cell": {"a": 6.487}, "sites": [["In", "4a", 0, 0, 0], ["Sb", "4c", 0.25, 0.25, 0.25]]}}, "measured": ["Measured at an unlisted temperature: a = 6.478 Å (Wyckoff, Crystal Structures, volume 1, 1963; COD 9008853). The relaxed volume is 8.6% larger.", "The calculation began from the structure of COD 1538815 (Kolm et al., Physical Review 108, 965, 1957)."], "notes_on_the_results": {"notes": ["Relaxed InSb: space group F-43m, 2 atoms in the primitive cell, 36.91 Å³ per atom, 5.32 g/cm³", "Neighbours: In has 4 Sb at 2.88 Å [tetrahedron]. Sb has 4 In at 2.88 Å [tetrahedron].", "Formation energy: −0.079 eV per atom, from fcc In (space group Fm-3m, not its usual form) and rhombohedral Sb (space group R-3m).", "Magnetism: no moments survive from a start with parallel spins.", "Band gap (rVV10): none, or under 0.05 eV, as the valence and conduction bands touch or nearly do. The density of states at the Fermi level, averaged over about 0.1 eV, is under 0.02 per eV per atom."]}, "run_times": {"this_calculation": ["VASP, rVV10 single point (2 atoms, 4×4×4 k-mesh, spin-polarised, light settings): 21 s on 16 vCPUs (AMD EPYC).", "The learned potential PET-OMat, finite-difference Hessian to precondition DFT's relaxation, 2 runs (2 atoms): 7 to 9 s each on 4 vCPUs (AMD EPYC).", "VASP, rVV10 relaxation, 2 runs (2 atoms, 3 steps): 54 s (9×9×9 k-mesh) and 77 s (12×12×12 k-mesh) on 16 vCPUs (AMD EPYC).", "VASP, rVV10 single point with band energies (2 atoms, 9×9×9 k-mesh, bands at 243 k-points): 47 s on 16 vCPUs (AMD EPYC).", "Together these used 54 vCPU-minutes."]}}